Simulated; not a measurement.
{"formula": "LiPbPuO5", "space_group": "C2/c", "property": "relaxed structure and formation energy", "method": {"name": "r²SCAN", "program": "dft", "known_error": "On compounds of Pa to Cm in our tests, with or without rVV10, it missed over 50 measured formation enthalpies by 0.07 to 0.08 eV per atom and 147 volumes by 2.2% on average."}, "notes": ["A learned potential took the relaxation's first steps, and DFT finished it. No distortion of lower symmetry was looked for, except any that an order of spins or orbitals brings, so the crystal may be unstable against one.", "The values with spin–orbit coupling rest on a further run, with no atom moved and the spins started along c. All the others leave it out. With Pa to Cm we haven't tested the coupling's effect on the formation energy against measurement, and it can differ much between functionals and between programs.", "The hull is built from a list of measured and predicted phases of these elements, in the same method. Most of those were relaxed by a learned potential and then loosely by DFT, which in a few left the potential's cell as it was.", "In our tests the cohesive energies of Th to Cm missed by up to 1 eV per atom.", "Without spin–orbit coupling, which lowers free atoms of Tl, Pb, Bi and Po, the cohesive energy is too high.", "The density takes Pu's mass number as 244.", "A label such as O1 counts that element's sites, in the structure's order.", "The formation energy is relative to bcc Li, fcc Pb, distorted δ-Pu (not its usual form, antiferromagnetic in r²SCAN, unlike the real metal) and O₂ molecules.", "Our list of phases has no other structure of this formula, so none was compared.", "A partly filled 5f shell has several states in r²SCAN, and a calculation can end in one that is up to 0.1 eV per atom above the lowest, with another gap and another ranking of the magnetic orders.", "The moments on plutonium are the spins alone, without the orbital moment, which opposes the spin and is usually as large or larger. The real moments on plutonium, and their order, may be quite different, or they may vanish.", "Plutonium has no stable isotope, so this crystal is radioactive.", "With spin–orbit coupling a gap in r²SCAN is usually too narrow, so it needn't be nearer the real one than the gap without.", "r²SCAN can choose the wrong magnetic order, or give one to a crystal that really has none."], "structure": {"cell": {"a": 7.086, "b": 9.461, "c": 8.023, "beta": 115.23}, "sites": [["Li", "4e", 0, 0.0539, 0.25], ["Pb", "4e", 0, 0.434, 0.25], ["Pu", "4c", 0.25, 0.25, 0], ["O", "4e", 0, 0.6782, 0.25], ["O", "8f", 0.0592, 0.1919, 0.0897], ["O", "8f", 0.2459, 0.445, 0.0932]], "relaxed_in": "r²SCAN", "before_relaxation": {"source": "a calculated one from the Alexandria database", "space_group": "C2/c", "cell": {"a": 7.213, "b": 9.569, "c": 8.059, "beta": 115.17}, "sites": [["Li", "4e", 0, 0.054, 0.25], ["Pb", "4e", 0, 0.4346, 0.25], ["Pu", "4c", 0.25, 0.25, 0], ["O", "4e", 0, 0.6824, 0.25], ["O", "8f", 0.0616, 0.1941, 0.0946], ["O", "8f", 0.2456, 0.4453, 0.0907]]}}, "values": {"formation_energy_eV_per_atom": -2.1, "energy_above_hull_meV_per_atom": 48, "cohesive_energy_eV_per_atom": 4.83, "band_gap_eV": 1.69, "gap_is_direct": true, "least_direct_gap_eV": 1.69, "density_g_per_cm3": 7.35, "volume_Å3_per_atom": 15.21, "magnetic_order": "antiferromagnetic", "kind_of_order_is_decided_in_this_method": true, "net_moment_μB_per_formula_unit": 0.0, "formation_energy_with_spin_orbit_eV_per_atom": -2.13, "band_gap_with_spin_orbit_eV": 1.34, "dimensions_of_bonding": 3, "is_polar": false, "nearest_neighbours_Å": {"Pu–O": 1.86, "Li–O": 1.99, "Pb–O": 2.31}, "neighbours": {"Li": "4 O (2 at 1.99 and 2 at 2.00 Å) [LiO₄ tetrahedron, angles 98 to 118°]", "Pb": "7 O at 2.31 to 2.80 Å", "Pu": "6 O (2 at 1.86, 2 at 2.00 and 2 at 2.14 Å) [PuO₆ octahedron, uneven bonds, angles 85 to 95°]", "O1": "2 Pu at 2.14 Å and 1 Pb at 2.31 Å", "O2": "1 Pu at 1.86 Å, 1 Li at 2.00 Å and 1 Pb at 2.74 Å", "O3": "1 Li at 1.99 Å, 1 Pu at 2.00 Å and 2 Pb at 2.55 and 2.80 Å"}, "shortest_distances_of_other_pairs_Å": {"Li–Pu": 3.52, "Li–Pb": 3.6, "Pb–Pu": 3.62}, "lowest_mixture_of_other_formulas": [{"formula": "Li2PuO4", "space_group": "Pnma", "share_of_atoms": 0.438, "formation_energy_eV_per_atom": -2.549, "structure_is_by_analogy": true}, {"formula": "PbO2", "space_group": "P4_2/mnm", "share_of_atoms": 0.375, "formation_energy_eV_per_atom": -0.964, "structure_is_from": "the Materials Project"}, {"formula": "PuO2", "space_group": "Fm-3m", "share_of_atoms": 0.188, "formation_energy_eV_per_atom": -3.581, "structure_is_from": "the Materials Project"}], "energy_above_that_mixture_meV_per_atom": 48}, "notes_on_the_results": {"notes": ["Through its 4 O, Li shares an edge with 1 Pb, and corners with 4 Pb and 4 Pu. Through its 7 O, Pb shares edges with 1 Li, 2 Pb and 4 Pu, and corners with 4 Li. Through its 6 O, Pu shares edges with 4 Pb, and corners with 4 Li and 2 Pu (Pu–O–Pu 143°).", "The band gap is direct, at the zone-boundary point k = (0.5, 0.5, −0.5). The conduction bands are as low at a point near k = (0.51, 0, −0.54), to within 0.01 eV. r²SCAN puts the filled 5f levels of plutonium too high and the empty ones too low, so the real gap may be much wider than r²SCAN's, as it was by 1.5 to 2 eV in our tests of three dioxides. Here k is in the reciprocal axes of the conventional cell."]}, "run_times": {"relaxation_and_ground_state": ["The learned potential PET-OMat, first guess at the structure, which DFT may not use (16 atoms): 8 s on 4 vCPUs (AMD EPYC).", "r²SCAN single point, 8 runs: from 14 s (16 atoms, 30 k-points, light settings) to 80 s (32 atoms, 15 k-points, spin-polarised, light settings) on 4 vCPUs, summing to 4.7 min.", "r²SCAN single point, 15 runs (spin-polarised): from 15 s (32 atoms, 21 k-points, light settings) to 2.1 min (32 atoms, 24 k-points, light settings) on 16 vCPUs, summing to 8.8 min.", "r²SCAN relaxation (16 atoms, 45 k-points, spin-polarised, 9 steps): 95 s on 16 vCPUs (Intel Xeon).", "r²SCAN single point with band energies, 3 runs (16 atoms, spin-polarised): from 12 s (30 k-points, bands at 21 k-points) to 83 s (160 k-points, bands at 188 k-points) on 16 vCPUs, summing to 3.0 min.", "r²SCAN+SOC single point with band energies, 2 runs (16 atoms, 30 k-points): 57 s (bands at 21 k-points) and 5.7 min (with a search for the band edges over many further k-points) on 16 vCPUs (AMD EPYC).", "Together these used 5.7 vCPU-hours."]}}